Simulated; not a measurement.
{"formula": "Fe4P6ON12", "space_group": "I-43m", "property": "magnetic ordering temperature, exchange couplings and magnons", "method": {"name": "r²SCAN fit to collinear orders' energies, with a classical Monte Carlo", "program": "The DFT code and UppASD 6.0.2", "known_error": "On insulators in our tests, it came within a quarter of the measured ordering temperature for 8 of 17, and was mostly too high."}, "notes": ["These values belong to the calculated collinear order, which may well not be the real one, and another order would have others.", "The couplings are from the energies of collinear orders, with the relaxed crystal held. 11 runs were made, in cells of up to 46 atoms. The k-meshes have 48 to 125 points. The order's distortion, which is averaged out of the structure, is left out of these runs too. It lowers the calculated order, so the model can understate that order's stability and its ordering temperature.", "The Curie–Weiss temperature is much rougher than an ordering temperature, and can have the wrong sign where couplings compete.", "With the same couplings, quantum spins S would have mean-field and Curie–Weiss temperatures (S + 1)/S times as large as these classical ones.", "For Cr, Mn, Fe and Ni, r²SCAN's couplings are about 1.2 to 2.2 times too strong (judging by Alaei et al., arXiv:2504.15764). Classical spins order too low, which partly hides that in the temperature.", "The remaining notes are on the crystal's structure and ground state.", "r²SCAN can choose the wrong magnetic order, or give one to a crystal that really has none."], "caution": "Some of these results are doubtful; see the notes after them.", "structure": {"cell": {"a": 8.055}, "sites": [["Fe", "8c", 0.1458, 0.1458, 0.1458], ["P", "12d", 0.25, 0.5, 0], ["O", "2a", 0, 0, 0], ["N", "24g", 0.1381, 0.1381, 0.4028]], "relaxed_in": "r²SCAN", "starting_structure": "a guess, made by putting other elements into another crystal's structure, and relaxing or resizing it with learned potentials"}, "values": {"curie_temperature_K": null}, "ground_state": {"method": "r²SCAN", "program": "dft", "energy_above_hull_meV_per_atom": 0, "magnetic_order": "ferrimagnetic"}, "notes_on_the_results": {"notes": ["Those differ slightly, which adds to the error of any difference between the runs, and can by itself fail a check.", "The fit is too poor for any of the figures below to be given as a value. Such a misfit comes from couplings of more than two spins, from orbitals that are filled differently in different orders, or from longer couplings than could be fitted.", "They are fitted to E = −Σ J e·e over pairs of unit vectors, so a positive J favours parallel spins. There are 5 couplings, out to 7.0 Å, which take in those of longer bonds. Of the couplings, 4 are too small to tell from none, and taken as none. The fit misses the energies by 39 meV per spin, where those energies span 190 meV per spin. The spins are Fe 4.0 μB, by the orders' net moments.", "The chief couplings in meV, each with the first atom's number of such neighbours and how their spins lie: Fe–Fe −32.5 (6 at 6.17 Å, 67% opposed).", "All of one atom's couplings add up to: Fe +65.1 meV. In such a sum each counts as positive where it favours this order. In the model, parallel spins lie 130 meV per spin above this order, with the structure held.", "Cooled in UppASD, the model ends in a spiral or canted state, 65 meV per spin below this order. That gain is 66.7% of the cooled state's energy. In that state the Fe–Fe pairs at 6.17 Å that are parallel in this order have a mean cosine of −1.00. The gain is under twice what the fit misses its own energies by, so it doesn't show which state is really lower.", "In a classical Monte Carlo (UppASD) the cooled state orders at 565 K, against 755 K in mean field. That state isn't the collinear order that was calculated. The Curie–Weiss temperature is −755 K for these classical spins.", "The remaining notes are on the crystal's structure and ground state.", "Its opposed Fe moments are equal, as in an antiferromagnet, and it counts as ferrimagnetic only because the cell that was calculated lacks the symmetry that relates their sites in the structure that is given.", "A distortion to a lower symmetry strains the crystal by up to 0.2% and shifts atoms by up to 0.05 Å, which is averaged out in the structure that is given.", "Without a U, the gap in r²SCAN of a compound with moments on an open d shell can be several times too narrow."]}, "run_times": {"this_property": ["r²SCAN single point, 3 runs (spin-polarised): from 25 s to 50 s (both of those: 46 atoms, 54 k-points) on 16 vCPUs (AMD EPYC), summing to 1.9 min.", "r²SCAN single point (23 atoms, 5×5×5 k-mesh, spin-polarised): 39 s on 4 vCPUs (AMD EPYC).", "r²SCAN single point, 7 runs (46 atoms, spin-polarised): from 20 s (54 k-points) to 2.4 min (48 k-points) on 16 vCPUs (AMD EPYC), summing to 9.8 min.", "UppASD, classical Heisenberg Monte Carlo temperature scan with the model's ground state (4 spins and 12 couplings per cell, supercells of some thousands of spins): 37 s on 16 vCPUs (AMD EPYC).", "Together these used 3.3 vCPU-hours."]}}